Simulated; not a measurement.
{"step": "COOH* → CO* + OH*", "face": "Mo(110)", "about": "Part of a network of reactions for the thermal atomic layer deposition of Mo on itself. The slab was cut from the crystal at rev-vdW-DF2's lattice (a = 3.149 Å), and is 6.7 Å thick, with its lowest 50% of atoms held. In rev-vdW-DF2's tests of this slab with Cl, CO and an adatom, a finer k-mesh than the energies' moved an energy of adsorption by up to 0.03 eV (1.5%), a wider cell (where the site was the same) by 0.02 eV (0.8%), and more held layers by 0.02 eV (0.9%), where the percentages are of those energies' mean size. ", "method": "Plane-wave PAW DFT in our DFT code. rev-vdW-DF2 made the structures and vibrations, from starts that learned potentials proposed, and r²SCAN+rVV10, optB88-vdW and RPBE are single points on those structures. optB88-vdW is close kin to rev-vdW-DF2, so their agreement shows little, and RPBE has no dispersion, so it binds large fragments too weakly. A star marks what is adsorbed. Each fragment is alone in its cell on a clean face, where a film that grows is crowded and rough. Energies are electronic, with no zero-point energy unless they say so. The slab is Mo64, with its lowest 32 atoms held, in a cell of 1.12 nm² by 22.5 Å, with a dipole correction. Its k-mesh is 2×2 shifted for structures and 3×3 for energies, which are extrapolated from a Gaussian smearing of 0.2 eV. Each energy had a search for lower electronic states. rev-vdW-DF2's also tested for a magnet, and the other methods have spin only where it found one. Wavenumbers are with the slab held still, so by the reduced mass the stretch of a bond to one of its atoms is too low, by up to about half where that atom is much the lighter. Reactants and products are each at their lowest found, and apart, from runs that aren't among those timed here. Atoms count as bonded within 1.22 times the sum of their covalent radii plus 0.1 Å, and hollows of different stacking aren't told apart.", "search": "The learned potential PET-MAD began 18 scans and 40 guesses with the bonds half made, and refined the lowest, which it also tried at 24 other places. Another learned potential climbed from 32 copies of the lowest tops. DFT tried 4 of the lowest paths, and a lower one may exist. Moves between sites and conformers are taken to be faster than the step. One calculator jumped between all these structures, which is the likely cause of any warning on its trajectory's energy.", "known_errors": ["Against 15 barriers of small molecules on Ru, Rh, Ir and NiAl, derived from measurements (three are those of functionals that match molecular beams, one of them RPBE), the mean absolute error was 0.41 eV (46% of the mean size) in rev-vdW-DF2, 0.50 (55%) in r²SCAN+rVV10, 0.35 (39%) in optB88-vdW and 0.16 (18%) in RPBE. On average rev-vdW-DF2 put the 7 from the gas 0.56 eV (77%) too low, the 5 splittings on the surface 0.29 eV (31%) too low and the 3 recombinations 0.28 eV (22%) too high. In rev-vdW-DF2, 29 differences between them of over 0.2 eV (0.87 on average) were 58% off, and 86% had the right sign. So rev-vdW-DF2 missed our pass mark (0.2 eV and 25%, with differences under 50% off and 85% right in sign). RPBE met it. Trends between faces are barely tested. No measured case had a halogen, a precursor or a large ligand, or was on Mo or a silicide.", "A random 162 steps were searched again on PET-MAD alone, about three times as hard and from another seed. In rev-vdW-DF2 its top was over 0.1 eV lower (about 14% of a typical barrier) in 24, and that much higher in 11. Only 10 of the lower ones were converged saddles that lead to the products, and those were at most 0.5 eV lower.", "As a test of the program alone, VASP made r²SCAN+rVV10 single points on the same structures for 1099 steps of smaller fragments without spin. Its barriers differed from our DFT code's by a mean 0.004 eV (0.6% of their mean size), and by at most 0.03."], "outcome": "The top is a saddle that was converged on DFT's forces, with a negative curvature along its mode. DFT relaxations from its two sides gave the structures before and after it. Those could stop at 0.05 eV/Å, so either may be a shelf and no true minimum.", "top_above_the_reactants_eV": {"rev-vdW-DF2": 0.37, "r²SCAN+rVV10": 0.44, "optB88-vdW": 0.32, "RPBE": 0.38, "range": "0.12 eV, 32% of their mean size (0.12 eV without RPBE)"}, "reaction_energy_eV": {"rev-vdW-DF2": -1.19, "r²SCAN+rVV10": -1.26, "optB88-vdW": -1.26, "RPBE": -1.15, "range": "0.11 eV, 9% of their mean size (0.07 eV without RPBE)", "signs": "agree"}, "rates": {"about": "By transition-state theory, at kT/h over the highest in free energy of the top and the two sides, with no tunnelling, diffusion or count of equivalent paths. Where two fragments meet, a constant is per site, and is to be multiplied by both coverages. The adsorbate's atoms vibrate harmonically on a rigid slab, with imaginary modes and those under 50 cm⁻¹ raised to that, which understates the entropy of what is loosely bound.", "°C": [200, 300, 400], "forward": {"rev-vdW-DF2_zero_point_change_to_the_top_eV": -0.06, "rev-vdW-DF2_prefactor_over_the_top_at_300_°C_per_s": "5.0e+12", "log10_rate_constant_per_s": {"rev-vdW-DF2": [9.3, 10.0, 10.4], "r²SCAN+rVV10": [8.6, 9.4, 9.9], "optB88-vdW": [9.9, 10.4, 10.8], "RPBE": [9.2, 9.8, 10.3], "range": [1.3, 1.0, 0.9], "range_without_RPBE": [1.3, 1.0, 0.9]}}, "backward": {"rev-vdW-DF2_zero_point_change_to_the_top_eV": 0.0, "rev-vdW-DF2_prefactor_over_the_top_at_300_°C_per_s": "2.0e+12", "log10_rate_constant_per_s": {"rev-vdW-DF2": [-4.2, -1.4, 0.7], "r²SCAN+rVV10": [-5.7, -2.6, -0.4], "optB88-vdW": [-4.4, -1.5, 0.6], "RPBE": [-4.0, -1.2, 0.8], "range": [1.7, 1.4, 1.2], "range_without_RPBE": [1.5, 1.2, 1.1]}}}, "in_rev-vdW-DF2": {"apart": {"COOH*": "O to 3 Mo; C to 3 Mo", "CO*": "C to 2 Mo; O to 1 Mo", "OH*": "O to 3 Mo"}, "along_the_path": {"before": {"eV_against_the_top_on_the_structures_mesh": -0.41, "parting_C2–O3_Å": 1.35, "bonded": "O to 2 Mo; C to 2 Mo"}, "top": {"eV_against_the_top_on_the_structures_mesh": 0.0, "parting_C2–O3_Å": 1.84, "bonded": "O to 2 Mo; C to 3 Mo; O to 1 Mo"}, "after": {"eV_against_the_top_on_the_structures_mesh": -1.63, "parting_C2–O3_Å": 3.87, "bonded": "O to 2 Mo; C to 3 Mo; O to 3 Mo"}}, "at_the_top": {"bonds_to_the_slab_Å": {"O1–Mo(s)": [2.23, 2.41], "C2–Mo(s)": [2.04, 2.31, 2.62], "O3–Mo(s)": [2.12]}, "own_bonds_Å": {"O1–C2": 1.28, "O3–H4": 0.98}, "bader_charge_e": -1.23, "bader_charges_e": {"O1": -1.13, "C2": 0.34, "O3": -1.0, "H4": 0.55}, "work_function_eV": {"clean": 4.84, "with_it": 4.82}, "d_band_centre_of_the_bonded_atoms_when_clean_eV": -0.21, "largest_move_of_a_slab_atom_Å": 0.24, "wavenumbers_cm-1": "381i 128 156 250 300 387 396 521 639 757 1303 3598", "structure_Å": "O1 0.00 0.00 1.88; C2 -0.08 1.20 1.45; O3 -1.57 1.99 2.21; H4 -1.19 2.78 2.63; Mo(s) 1.59 -0.28 0.09; Mo(s) -1.21 -0.21 0.02; Mo(s) 0.67 2.42 0.00; Mo(s) -2.17 2.43 0.22"}}, "run_times": ["a search for a fragment's poses with the learned potential PET-MAD (68 atoms): 92 s on 16 vCPUs (AMD EPYC).", "a search for a step's saddles with the learned potential PET-MAD (68 atoms): 342 s on 16 vCPUs (AMD EPYC).", "rev-vdW-DF2 search for a saddle and its ends in our DFT code, with the learned potential PET-MAD choosing the steps, 2 runs (68 atoms): 414 to 850 s each on 16 vCPUs (AMD EPYC).", "rev-vdW-DF2 relaxation of a slab in our DFT code (64 atoms): 29 s on 16 vCPUs (AMD EPYC).", "rev-vdW-DF2 single point on a slab in our DFT code, with a search for lower electronic states, 3 runs (64 to 68 atoms): 19 to 242 s each on 16 vCPUs (AMD EPYC).", "r²SCAN+rVV10 single point on a slab in our DFT code, with a search for lower electronic states, 2 runs (64 to 68 atoms): 108 to 123 s each on 16 vCPUs (AMD EPYC).", "optB88-vdW single point on a slab in our DFT code, with a search for lower electronic states, 2 runs (64 to 68 atoms): 37 to 50 s each on 16 vCPUs (AMD EPYC).", "RPBE single point on a slab in our DFT code, with a search for lower electronic states, 2 runs (64 to 68 atoms): 32 to 39 s each on 16 vCPUs (AMD EPYC).", "searches for saddles and their ends with a learned potential, and not DFT (68 atoms): 17 s on one shared H100.", "rev-vdW-DF2 force constants of an adsorbate by finite differences in our DFT code (68 atoms): 267 s on 16 vCPUs (AMD EPYC)."]}